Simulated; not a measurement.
{"material": "amorphous Hf₀.₆Zr₀.₄O₂ on 4H-SiC", "family": "amorphous insulators on GaN and silicon carbide", "design": {"channel": "4H-SiC", "host": "Hf", "guest": "Zr", "share": 0.4, "nitrogen": 0}, "what": "one periodic stack of amorphous Hf₀.₆Zr₀.₄O₂ and 4H-SiC(0001), with two interfaces", "formula": "Hf18Zr12C120H24O72Si120", "method": "Quenched from the melt with the learned potential PET-MAD, and partly relaxed in r²SCAN with the channel's inner planes held. The barriers use this stack's line-up, HSE06 edges for the channel, and dielectric-dependent PBE0 edges for the vibrating glass. The channel is two mirrored halves, whose backs are capped with hydrogen and face each other across a gap.", "check_against_measurements": {"summary": "Barriers for holes were compared with 18 photoemission values from three groups, mostly of simple oxides on GaN. A change of insulator within one group's values was 0.63 eV off, against 1.03 eV for predicting no change, but among the metal oxides alone it was hardly better than predicting no change. Barriers for electrons failed the same check (1.6 eV off, no better than no change), and oxynitrides, the interface's own dipole and the other properties are unchecked.", "properties": {"barrier for holes": {"bar": "missed, with an error in a change of 0.63 eV, where 0.5 was allowed and predicting no change gives 1.03", "least_change_taken_as_resolved": "0.65 eV"}}, "failed": {"barrier for electrons": "an error in a change of 1.63 eV, against a bar of 0.50 and 1.60 for predicting no change"}}, "known_limit": "Against 12 measured cases on GaN and SiC, ten of this method's conduction edges were within about 0.8 eV, as often high as low. MgO's was about 3 eV too low, and that of an oxide of Al and Ti 1.5 eV too high. So a change in the barrier for electrons between insulators was no better than predicting none.", "caveats": ["By our own rule, a cell is partly crystallised if its cations' strongest Bragg peak is over half a perfect crystal's. Glassy ones have 0.15 to 0.4 of it, and some lie between.", "The hybrid's gaps of these glasses can miss those of real films by about 2 eV either way. Silica's is 9.9 eV against a measured 8.9 (Afanas'ev and Stesmans, 2000), and MgO's barriers on GaN are 2.3 eV for holes and 0.1 for electrons, against a measured 1.2 and 2.8 (Supardan and colleagues, 2019)."], "against_photoemission": "This very pair wasn't compared. In the check's HfO₂ on 4H-SiC, the insulator's conduction edge over the channel's valence edge is 0.23 eV above one group's measured value, and the barrier for holes is 0.57 eV above one group's measured value. This design may miss by another amount.", "quench_ps": 13.8, "partly_crystallised": false, "strongest_bragg_peak_of_the_cations": 0.38, "barriers_ev": {"electrons": 0.395, "holes": 2.265}, "r2scan_gap_at_one_k_point_ev": 2.708, "largest_force_left_ev_angstrom": 0.046, "structure_from_learned_potential": {"lattice_angstrom": [[9.228, 5.328, 0.0], [-9.228, 5.328, 0.0], [0.0, 0.0, 43.633]], "sites_fractional": [["Si", 0.0047, 0.5037, 0.6265], ["Si", 0.1697, 0.8333, 0.627], ["Si", 0.0046, 0.9988, 0.6282], ["Si", 0.1707, 0.3383, 0.6292], ["Si", 0.338, 0.6702, 0.6274], ["Si", 0.3349, 0.1675, 0.631], ["Si", 0.5041, 0.5025, 0.6279], ["Si", 0.6702, 0.8334, 0.6289], ["Si", 0.5087, 0.0046, 0.6289], ["Si", 0.6712, 0.3337, 0.6283], ["Si", 0.8336, 0.6655, 0.6268], ["Si", 0.8406, 0.1667, 0.6274], ["C", 0.1717, 0.6691, 0.6126], ["C", 0.3388, 0.0031, 0.6153], ["C", 0.1698, 0.169, 0.6153], ["C", 0.3365, 0.5018, 0.6139], ["C", 0.5056, 0.8366, 0.6141], ["C", 0.5019, 0.3327, 0.6151], ["C", 0.6693, 0.6688, 0.6132], ["C", 0.8372, 0.9986, 0.6141], ["C", 0.673, 0.1683, 0.6136], ["C", 0.8354, 0.5006, 0.6133], ["C", 0.0021, 0.8329, 0.6132], ["C", 0.004, 0.3349, 0.6135], ["Si", 0.1677, 0.6672, 0.5699], ["Si", 0.3346, 0.001, 0.5711], ["Si", 0.1674, 0.1673, 0.5711], ["Si", 0.3335, 0.5001, 0.5706], ["Si", 0.501, 0.834, 0.5706], ["Si", 0.4998, 0.3326, 0.5711], ["Si", 0.6669, 0.6673, 0.5702], ["Si", 0.8337, 0.9994, 0.5705], ["Si", 0.6676, 0.1668, 0.5704], ["Si", 0.8333, 0.4999, 0.5702], ["Si", 0.0001, 0.8333, 0.5701], ["Si", 0.0007, 0.3334, 0.5703], ["C", 0.1667, 0.5, 0.5561], ["C", 0.3333, 0.8333, 0.5561], ["C", 0.1667, 1.0, 0.5561], ["C", 0.3333, 0.3333, 0.5561], ["C", 0.5, 0.6667, 0.5561], ["C", 0.5, 0.1667, 0.5561], ["C", 0.6667, 0.5, 0.5561], ["C", 0.8333, 0.8333, 0.5561], ["C", 0.6667, 1.0, 0.5561], ["C", 0.8333, 0.3333, 0.5561], ["C", 0.0, 0.6667, 0.5561], ["C", 0.0, 0.1667, 0.5561], ["Si", 0.1667, 0.5, 0.5127], ["Si", 0.3333, 0.8333, 0.5127], ["Si", 0.1667, 1.0, 0.5127], ["Si", 0.3333, 0.3333, 0.5127], ["Si", 0.5, 0.6667, 0.5127], ["Si", 0.5, 0.1667, 0.5127], ["Si", 0.6667, 0.5, 0.5127], ["Si", 0.8333, 0.8333, 0.5127], ["Si", 0.6667, 1.0, 0.5127], ["Si", 0.8333, 0.3333, 0.5127], ["Si", 0.0, 0.6667, 0.5127], ["Si", 0.0, 0.1667, 0.5127], ["C", 0.1667, 0.6667, 0.4982], ["C", 0.3333, 0.0, 0.4982], ["C", 0.1667, 0.1667, 0.4982], ["C", 0.3333, 0.5, 0.4982], ["C", 0.5, 0.8333, 0.4982], ["C", 0.5, 0.3333, 0.4982], ["C", 0.6667, 0.6667, 0.4982], ["C", 0.8333, 0.0, 0.4982], ["C", 0.6667, 0.1667, 0.4982], ["C", 0.8333, 0.5, 0.4982], ["C", 0.0, 0.8333, 0.4982], ["C", 0.0, 0.3333, 0.4982], ["Si", 0.1667, 0.6667, 0.4549], ["Si", 0.3333, 0.0, 0.4549], ["Si", 0.1667, 0.1667, 0.4549], ["Si", 0.3333, 0.5, 0.4549], ["Si", 0.5, 0.8333, 0.4549], ["Si", 0.5, 0.3333, 0.4549], ["Si", 0.6667, 0.6667, 0.4549], ["Si", 0.8333, 0.0, 0.4549], ["Si", 0.6667, 0.1667, 0.4549], ["Si", 0.8333, 0.5, 0.4549], ["Si", 0.0, 0.8333, 0.4549], ["Si", 0.0, 0.3333, 0.4549], ["C", 1.0, 0.5, 0.4406], ["C", 0.1667, 0.8333, 0.4406], ["C", 0.0, 0.0, 0.4406], ["C", 0.1667, 0.3333, 0.4406], ["C", 0.3333, 0.6667, 0.4406], ["C", 0.3333, 0.1667, 0.4406], ["C", 0.5, 0.5, 0.4406], ["C", 0.6667, 0.8333, 0.4406], ["C", 0.5, 1.0, 0.4406], ["C", 0.6667, 0.3333, 0.4406], ["C", 0.8333, 0.6667, 0.4406], ["C", 0.8333, 0.1667, 0.4406], ["Si", 1.0, 0.5, 0.3972], ["Si", 0.1667, 0.8333, 0.3972], ["Si", 0.0, 0.0, 0.3972], ["Si", 0.1667, 0.3333, 0.3972], ["Si", 0.3333, 0.6667, 0.3972], ["Si", 0.3333, 0.1667, 0.3972], ["Si", 0.5, 0.5, 0.3972], ["Si", 0.6667, 0.8333, 0.3972], ["Si", 0.5, 1.0, 0.3972], ["Si", 0.6667, 0.3333, 0.3972], ["Si", 0.8333, 0.6667, 0.3972], ["Si", 0.8333, 0.1667, 0.3972], ["C", 0.1667, 0.6667, 0.3828], ["C", 0.3333, 0.0, 0.3828], ["C", 0.1667, 0.1667, 0.3828], ["C", 0.3333, 0.5, 0.3828], ["C", 0.5, 0.8333, 0.3828], ["C", 0.5, 0.3333, 0.3828], ["C", 0.6667, 0.6667, 0.3828], ["C", 0.8333, 0.0, 0.3828], ["C", 0.6667, 0.1667, 0.3828], ["C", 0.8333, 0.5, 0.3828], ["C", 0.0, 0.8333, 0.3828], ["C", 0.0, 0.3333, 0.3828], ["H", 0.1667, 0.6667, 0.3583], ["H", 0.3333, 0.0, 0.3583], ["H", 0.1667, 0.1667, 0.3583], ["H", 0.3333, 0.5, 0.3583], ["H", 0.5, 0.8333, 0.3583], ["H", 0.5, 0.3333, 0.3583], ["H", 0.6667, 0.6667, 0.3583], ["H", 0.8333, 0.0, 0.3583], ["H", 0.6667, 0.1667, 0.3583], ["H", 0.8333, 0.5, 0.3583], ["H", 0.0, 0.8333, 0.3583], ["H", 0.0, 0.3333, 0.3583], ["Si", 0.9947, 0.5011, 0.9993], ["Si", 0.1634, 0.8357, 0.9999], ["Si", 0.9958, 0.0008, 0.0001], ["Si", 0.1634, 0.3351, 0.9996], ["Si", 0.3278, 0.6667, 0.9997], ["Si", 0.3303, 0.1681, 0.999], ["Si", 0.496, 0.4998, 0.9998], ["Si", 0.6606, 0.8336, 0.999], ["Si", 0.4962, 0.0, 0.0001], ["Si", 0.6632, 0.3343, 0.0003], ["Si", 0.8288, 0.6689, 0.0], ["Si", 0.8274, 0.1675, 0.9996], ["C", 0.1615, 0.6672, 0.014], ["C", 0.331, 0.0022, 0.0141], ["C", 0.1633, 0.1678, 0.0138], ["C", 0.3291, 0.5, 0.0142], ["C", 0.4957, 0.8328, 0.0141], ["C", 0.4962, 0.3331, 0.0142], ["C", 0.6618, 0.668, 0.0141], ["C", 0.8289, 0.0008, 0.0136], ["C", 0.6633, 0.167, 0.0145], ["C", 0.8303, 0.5021, 0.0142], ["C", 0.9966, 0.8353, 0.0145], ["C", 0.9959, 0.3337, 0.0136], ["Si", 0.1656, 0.6667, 0.0574], ["Si", 0.3331, 0.0007, 0.0574], ["Si", 0.1663, 0.1669, 0.0574], ["Si", 0.3326, 0.4999, 0.0575], ["Si", 0.4994, 0.833, 0.0575], ["Si", 0.4992, 0.333, 0.0575], ["Si", 0.6657, 0.667, 0.0574], ["Si", 0.8325, 0.0, 0.0574], ["Si", 0.6662, 0.1666, 0.0577], ["Si", 0.8331, 0.5006, 0.0575], ["Si", 0.9995, 0.8337, 0.0576], ["Si", 0.9994, 0.3334, 0.0574], ["C", 0.1667, 0.5, 0.072], ["C", 0.3333, 0.8333, 0.072], ["C", 0.1667, 1.0, 0.072], ["C", 0.3333, 0.3333, 0.072], ["C", 0.5, 0.6667, 0.072], ["C", 0.5, 0.1667, 0.072], ["C", 0.6667, 0.5, 0.072], ["C", 0.8333, 0.8333, 0.072], ["C", 0.6667, 1.0, 0.072], ["C", 0.8333, 0.3333, 0.072], ["C", 0.0, 0.6667, 0.072], ["C", 0.0, 0.1667, 0.072], ["Si", 0.1667, 0.5, 0.1154], ["Si", 0.3333, 0.8333, 0.1154], ["Si", 0.1667, 1.0, 0.1154], ["Si", 0.3333, 0.3333, 0.1154], ["Si", 0.5, 0.6667, 0.1154], ["Si", 0.5, 0.1667, 0.1154], ["Si", 0.6667, 0.5, 0.1154], ["Si", 0.8333, 0.8333, 0.1154], ["Si", 0.6667, 1.0, 0.1154], ["Si", 0.8333, 0.3333, 0.1154], ["Si", 0.0, 0.6667, 0.1154], ["Si", 0.0, 0.1667, 0.1154], ["C", 0.1667, 0.6667, 0.1299], ["C", 0.3333, 0.0, 0.1299], ["C", 0.1667, 0.1667, 0.1299], ["C", 0.3333, 0.5, 0.1299], ["C", 0.5, 0.8333, 0.1299], ["C", 0.5, 0.3333, 0.1299], ["C", 0.6667, 0.6667, 0.1299], ["C", 0.8333, 0.0, 0.1299], ["C", 0.6667, 0.1667, 0.1299], ["C", 0.8333, 0.5, 0.1299], ["C", 0.0, 0.8333, 0.1299], ["C", 0.0, 0.3333, 0.1299], ["Si", 0.1667, 0.6667, 0.1731], ["Si", 0.3333, 0.0, 0.1731], ["Si", 0.1667, 0.1667, 0.1731], ["Si", 0.3333, 0.5, 0.1731], ["Si", 0.5, 0.8333, 0.1731], ["Si", 0.5, 0.3333, 0.1731], ["Si", 0.6667, 0.6667, 0.1731], ["Si", 0.8333, 0.0, 0.1731], ["Si", 0.6667, 0.1667, 0.1731], ["Si", 0.8333, 0.5, 0.1731], ["Si", 0.0, 0.8333, 0.1731], ["Si", 0.0, 0.3333, 0.1731], ["C", 1.0, 0.5, 0.1874], ["C", 0.1667, 0.8333, 0.1874], ["C", 0.0, 0.0, 0.1874], ["C", 0.1667, 0.3333, 0.1874], ["C", 0.3333, 0.6667, 0.1874], ["C", 0.3333, 0.1667, 0.1874], ["C", 0.5, 0.5, 0.1874], ["C", 0.6667, 0.8333, 0.1874], ["C", 0.5, 1.0, 0.1874], ["C", 0.6667, 0.3333, 0.1874], ["C", 0.8333, 0.6667, 0.1874], ["C", 0.8333, 0.1667, 0.1874], ["Si", 1.0, 0.5, 0.2308], ["Si", 0.1667, 0.8333, 0.2308], ["Si", 0.0, 0.0, 0.2308], ["Si", 0.1667, 0.3333, 0.2308], ["Si", 0.3333, 0.6667, 0.2308], ["Si", 0.3333, 0.1667, 0.2308], ["Si", 0.5, 0.5, 0.2308], ["Si", 0.6667, 0.8333, 0.2308], ["Si", 0.5, 1.0, 0.2308], ["Si", 0.6667, 0.3333, 0.2308], ["Si", 0.8333, 0.6667, 0.2308], ["Si", 0.8333, 0.1667, 0.2308], ["C", 0.1667, 0.6667, 0.2453], ["C", 0.3333, 0.0, 0.2453], ["C", 0.1667, 0.1667, 0.2453], ["C", 0.3333, 0.5, 0.2453], ["C", 0.5, 0.8333, 0.2453], ["C", 0.5, 0.3333, 0.2453], ["C", 0.6667, 0.6667, 0.2453], ["C", 0.8333, 0.0, 0.2453], ["C", 0.6667, 0.1667, 0.2453], ["C", 0.8333, 0.5, 0.2453], ["C", 0.0, 0.8333, 0.2453], ["C", 0.0, 0.3333, 0.2453], ["H", 0.1667, 0.6667, 0.2698], ["H", 0.3333, 0.0, 0.2698], ["H", 0.1667, 0.1667, 0.2698], ["H", 0.3333, 0.5, 0.2698], ["H", 0.5, 0.8333, 0.2698], ["H", 0.5, 0.3333, 0.2698], ["H", 0.6667, 0.6667, 0.2698], ["H", 0.8333, 0.0, 0.2698], ["H", 0.6667, 0.1667, 0.2698], ["H", 0.8333, 0.5, 0.2698], ["H", 0.0, 0.8333, 0.2698], ["H", 0.0, 0.3333, 0.2698], ["O", 0.3145, 0.9973, 0.9003], ["O", 0.4859, 0.4889, 0.9627], ["O", 0.8105, 0.5034, 0.9055], ["O", 0.8506, 0.8203, 0.713], ["Zr", 0.6492, 0.624, 0.6993], ["O", 0.9566, 0.5021, 0.83], ["O", 0.1546, 0.6779, 0.9031], ["Hf", 0.4923, 0.8395, 0.6963], ["O", 0.1657, 0.1742, 0.9137], ["O", 0.9204, 0.3382, 0.7787], ["Zr", 0.3578, 0.3595, 0.9299], ["O", 0.5603, 0.7295, 0.7241], ["O", 0.3111, 0.6626, 0.8487], ["O", 0.1718, 0.3568, 0.667], ["O", 0.0478, 0.6388, 0.7196], ["O", 0.3151, 0.6797, 0.7788], ["O", 0.7698, 0.1612, 0.8329], ["Hf", 0.0006, 0.7695, 0.6943], ["O", 0.4731, 0.8425, 0.896], ["O", 0.6459, 0.672, 0.9004], ["O", 0.48, 0.5022, 0.8517], ["Zr", 0.6772, 0.5165, 0.8767], ["O", 0.9866, 0.3408, 0.9134], ["O", 0.795, 0.6532, 0.8448], ["O", 0.9882, 0.4913, 0.9613], ["O", 0.4045, 0.1991, 0.7395], ["O", 0.6808, 0.3246, 0.6656], ["O", 0.9893, 0.8646, 0.9095], ["O", 0.502, 0.9967, 0.9628], ["O", 0.3209, 0.5058, 0.9076], ["Hf", 0.5132, 0.0817, 0.7615], ["O", 0.4877, 0.3339, 0.9001], ["O", 0.3, 0.668, 0.7196], ["O", 0.4034, 0.0012, 0.8445], ["O", 0.4767, 0.4658, 0.7253], ["Hf", 0.39, 0.5729, 0.7503], ["O", 0.06, 0.648, 0.7779], ["O", 0.4209, 0.9366, 0.7262], ["O", 0.1557, 0.8272, 0.6641], ["Zr", 0.1381, 0.4869, 0.6947], ["Zr", 0.499, 0.6858, 0.8704], ["O", 0.6461, 0.3348, 0.8515], ["Zr", 0.0623, 0.237, 0.7721], ["O", 0.2129, 0.1853, 0.7904], ["O", 0.5935, 0.9774, 0.782], ["O", 0.7467, 0.5327, 0.7265], ["O", 0.3136, 0.6597, 0.9627], ["O", 0.5596, 0.2451, 0.7918], ["Hf", 0.1664, 0.587, 0.814], ["O", 0.1598, 0.3349, 0.961], ["O", 0.7768, 0.5021, 0.7851], ["O", 0.0556, 0.1325, 0.7246], ["Hf", 0.171, 0.9872, 0.9317], ["O", 0.3059, 0.9519, 0.7786], ["O", 0.6347, 0.8202, 0.8405], ["O", 0.6701, 0.8321, 0.6677], ["O", 0.468, 0.4782, 0.7835], ["Hf", 0.8054, 0.3528, 0.9308], ["O", 0.8233, 0.1689, 0.961], ["Zr", 0.2322, 0.0099, 0.8152], ["O", 0.8502, 0.1581, 0.6655], ["O", 0.5179, 0.5166, 0.6648], ["Hf", 0.9886, 0.1687, 0.9309], ["O", 0.1794, 0.4011, 0.8101], ["O", 0.993, 0.0042, 0.9616], ["O", 0.6631, 0.8438, 0.9608], ["Hf", 0.9376, 0.6862, 0.8145], ["Hf", 0.5742, 0.3958, 0.7559], ["O", 0.6708, 0.3355, 0.9633], ["Zr", 0.8064, 0.8011, 0.9306], ["O", 0.9275, 0.3531, 0.7131], ["Hf", 0.2422, 0.1283, 0.711], ["Hf", 0.7291, 0.986, 0.812], ["Zr", 0.1722, 0.5432, 0.9299], ["Hf", 0.8739, 0.0078, 0.6988], ["O", 0.8983, 0.0562, 0.7845], ["O", 0.827, 0.6611, 0.6649], ["O", 0.0039, 0.9886, 0.6663], ["Zr", 0.612, 0.9792, 0.9287], ["O", 0.3423, 0.6796, 0.6652], ["O", 0.6749, 0.2658, 0.7374], ["O", 0.8237, 0.6809, 0.963], ["O", 0.1903, 0.4119, 0.7401], ["O", 0.5322, 0.0126, 0.6667], ["Hf", 0.2282, 0.78, 0.7475], ["Zr", 0.8955, 0.4713, 0.7485], ["O", 0.1484, 0.7762, 0.8346], ["O", 0.6428, 0.1662, 0.9067], ["Hf", 0.4809, 0.1665, 0.8751], ["O", 0.0184, 0.5154, 0.6634], ["O", 0.3225, 0.1629, 0.6688], ["Zr", 0.3443, 0.3609, 0.8203], ["O", 0.8085, 0.9975, 0.9135], ["O", 0.325, 0.1909, 0.8452], ["O", 0.1637, 0.8495, 0.9629], ["Hf", 0.7668, 0.3292, 0.8159], ["O", 0.1577, 0.9222, 0.7226], ["Hf", 0.7277, 0.2133, 0.6951], ["O", 0.3187, 0.1696, 0.961], ["O", 0.7013, 0.0228, 0.7136], ["O", 0.0228, 0.8956, 0.8074], ["Hf", 0.2835, 0.819, 0.8729]]}, "structure_after_r2scan": {"lattice_angstrom": [[9.228, 5.328, 0.0], [-9.228, 5.328, 0.0], [0.0, 0.0, 43.633]], "sites_fractional": [["Si", 0.004, 0.5026, 0.627], ["Si", 0.1672, 0.8317, 0.6275], ["Si", 0.004, 0.9995, 0.6278], ["Si", 0.1701, 0.337, 0.6288], ["Si", 0.3368, 0.6689, 0.6275], ["Si", 0.3339, 0.1659, 0.631], ["Si", 0.5036, 0.5014, 0.628], ["Si", 0.6698, 0.832, 0.6286], ["Si", 0.5075, 0.0027, 0.629], ["Si", 0.6707, 0.3323, 0.6285], ["Si", 0.8335, 0.6647, 0.6266], ["Si", 0.8398, 0.1655, 0.6272], ["C", 0.1705, 0.6682, 0.6129], ["C", 0.3372, 0.001, 0.6156], ["C", 0.1699, 0.1686, 0.615], ["C", 0.3364, 0.5012, 0.6139], ["C", 0.5046, 0.8351, 0.6142], ["C", 0.5015, 0.3317, 0.6153], ["C", 0.6689, 0.6674, 0.6132], ["C", 0.8362, 0.9978, 0.6138], ["C", 0.6718, 0.167, 0.6137], ["C", 0.8352, 0.4994, 0.6134], ["C", 0.0014, 0.8328, 0.6132], ["C", 0.0032, 0.3343, 0.6136], ["Si", 0.1674, 0.667, 0.5701], ["Si", 0.3343, 0.0005, 0.5712], ["Si", 0.1676, 0.1673, 0.571], ["Si", 0.3336, 0.4999, 0.5706], ["Si", 0.5009, 0.8337, 0.5706], ["Si", 0.4997, 0.3324, 0.5712], ["Si", 0.6669, 0.6671, 0.5702], ["Si", 0.8334, 0.9991, 0.5704], ["Si", 0.6674, 0.1666, 0.5705], ["Si", 0.8334, 0.4995, 0.5702], ["Si", 0.9999, 0.8332, 0.5702], ["Si", 0.0005, 0.3335, 0.5703], ["C", 0.1667, 0.5, 0.5561], ["C", 0.3333, 0.8333, 0.5561], ["C", 0.1667, 1.0, 0.5561], ["C", 0.3333, 0.3333, 0.5561], ["C", 0.5, 0.6667, 0.5561], ["C", 0.5, 0.1667, 0.5561], ["C", 0.6667, 0.5, 0.5561], ["C", 0.8333, 0.8333, 0.5561], ["C", 0.6667, 1.0, 0.5561], ["C", 0.8333, 0.3333, 0.5561], ["C", 0.0, 0.6667, 0.5561], ["C", 0.0, 0.1667, 0.5561], ["Si", 0.1667, 0.5, 0.5127], ["Si", 0.3333, 0.8333, 0.5127], ["Si", 0.1667, 1.0, 0.5127], ["Si", 0.3333, 0.3333, 0.5127], ["Si", 0.5, 0.6667, 0.5127], ["Si", 0.5, 0.1667, 0.5127], ["Si", 0.6667, 0.5, 0.5127], ["Si", 0.8333, 0.8333, 0.5127], ["Si", 0.6667, 1.0, 0.5127], ["Si", 0.8333, 0.3333, 0.5127], ["Si", 0.0, 0.6667, 0.5127], ["Si", 0.0, 0.1667, 0.5127], ["C", 0.1667, 0.6667, 0.4982], ["C", 0.3333, 0.0, 0.4982], ["C", 0.1667, 0.1667, 0.4982], ["C", 0.3333, 0.5, 0.4982], ["C", 0.5, 0.8333, 0.4982], ["C", 0.5, 0.3333, 0.4982], ["C", 0.6667, 0.6667, 0.4982], ["C", 0.8333, 0.0, 0.4982], ["C", 0.6667, 0.1667, 0.4982], ["C", 0.8333, 0.5, 0.4982], ["C", 0.0, 0.8333, 0.4982], ["C", 0.0, 0.3333, 0.4982], ["Si", 0.1667, 0.6667, 0.4549], ["Si", 0.3333, 0.0, 0.4549], ["Si", 0.1667, 0.1667, 0.4549], ["Si", 0.3333, 0.5, 0.4549], ["Si", 0.5, 0.8333, 0.4549], ["Si", 0.5, 0.3333, 0.4549], ["Si", 0.6667, 0.6667, 0.4549], ["Si", 0.8333, 0.0, 0.4549], ["Si", 0.6667, 0.1667, 0.4549], ["Si", 0.8333, 0.5, 0.4549], ["Si", 0.0, 0.8333, 0.4549], ["Si", 0.0, 0.3333, 0.4549], ["C", 1.0, 0.5, 0.4406], ["C", 0.1667, 0.8333, 0.4406], ["C", 0.0, 0.0, 0.4406], ["C", 0.1667, 0.3333, 0.4406], ["C", 0.3333, 0.6667, 0.4406], ["C", 0.3333, 0.1667, 0.4406], ["C", 0.5, 0.5, 0.4406], ["C", 0.6667, 0.8333, 0.4406], ["C", 0.5, 1.0, 0.4406], ["C", 0.6667, 0.3333, 0.4406], ["C", 0.8333, 0.6667, 0.4406], ["C", 0.8333, 0.1667, 0.4406], ["Si", 1.0, 0.5, 0.3972], ["Si", 0.1667, 0.8333, 0.3972], ["Si", 0.0, 0.0, 0.3972], ["Si", 0.1667, 0.3333, 0.3972], ["Si", 0.3333, 0.6667, 0.3972], ["Si", 0.3333, 0.1667, 0.3972], ["Si", 0.5, 0.5, 0.3972], ["Si", 0.6667, 0.8333, 0.3972], ["Si", 0.5, 1.0, 0.3972], ["Si", 0.6667, 0.3333, 0.3972], ["Si", 0.8333, 0.6667, 0.3972], ["Si", 0.8333, 0.1667, 0.3972], ["C", 0.1667, 0.6667, 0.3828], ["C", 0.3333, 0.0, 0.3828], ["C", 0.1667, 0.1667, 0.3828], ["C", 0.3333, 0.5, 0.3828], ["C", 0.5, 0.8333, 0.3828], ["C", 0.5, 0.3333, 0.3828], ["C", 0.6667, 0.6667, 0.3828], ["C", 0.8333, 0.0, 0.3828], ["C", 0.6667, 0.1667, 0.3828], ["C", 0.8333, 0.5, 0.3828], ["C", 0.0, 0.8333, 0.3828], ["C", 0.0, 0.3333, 0.3828], ["H", 0.1667, 0.6667, 0.3583], ["H", 0.3333, 0.0, 0.3583], ["H", 0.1667, 0.1667, 0.3583], ["H", 0.3333, 0.5, 0.3583], ["H", 0.5, 0.8333, 0.3583], ["H", 0.5, 0.3333, 0.3583], ["H", 0.6667, 0.6667, 0.3583], ["H", 0.8333, 0.0, 0.3583], ["H", 0.6667, 0.1667, 0.3583], ["H", 0.8333, 0.5, 0.3583], ["H", 0.0, 0.8333, 0.3583], ["H", 0.0, 0.3333, 0.3583], ["Si", 0.9952, 0.4998, 0.9996], ["Si", 0.1636, 0.8343, 0.0002], ["Si", 0.9962, 0.9992, 0.0004], ["Si", 0.164, 0.3339, 0.9998], ["Si", 0.3282, 0.6655, 0.9999], ["Si", 0.3307, 0.1666, 0.9993], ["Si", 0.4963, 0.4984, 0.0001], ["Si", 0.6611, 0.8321, 0.9994], ["Si", 0.4967, 0.9988, 0.0003], ["Si", 0.6637, 0.333, 0.0005], ["Si", 0.8294, 0.6674, 0.0003], ["Si", 0.8277, 0.166, 0.9999], ["C", 0.1621, 0.6662, 0.014], ["C", 0.3314, 0.0009, 0.0141], ["C", 0.1637, 0.1667, 0.0138], ["C", 0.3299, 0.4993, 0.0142], ["C", 0.496, 0.8316, 0.0142], ["C", 0.4969, 0.3321, 0.0142], ["C", 0.6622, 0.6665, 0.0141], ["C", 0.8294, 0.9995, 0.0137], ["C", 0.6635, 0.1659, 0.0146], ["C", 0.8307, 0.5009, 0.0142], ["C", 0.997, 0.8339, 0.0146], ["C", 0.9965, 0.3326, 0.0137], ["Si", 0.1656, 0.6664, 0.0574], ["Si", 0.3333, 0.0005, 0.0575], ["Si", 0.1663, 0.1667, 0.0574], ["Si", 0.3326, 0.4997, 0.0575], ["Si", 0.4993, 0.8327, 0.0575], ["Si", 0.4993, 0.3327, 0.0575], ["Si", 0.6656, 0.6666, 0.0575], ["Si", 0.8325, 0.9998, 0.0574], ["Si", 0.6662, 0.1664, 0.0577], ["Si", 0.8332, 0.5004, 0.0575], ["Si", 0.9995, 0.8334, 0.0577], ["Si", 0.9994, 0.3331, 0.0574], ["C", 0.1667, 0.5, 0.072], ["C", 0.3333, 0.8333, 0.072], ["C", 0.1667, 1.0, 0.072], ["C", 0.3333, 0.3333, 0.072], ["C", 0.5, 0.6667, 0.072], ["C", 0.5, 0.1667, 0.072], ["C", 0.6667, 0.5, 0.072], ["C", 0.8333, 0.8333, 0.072], ["C", 0.6667, 1.0, 0.072], ["C", 0.8333, 0.3333, 0.072], ["C", 0.0, 0.6667, 0.072], ["C", 0.0, 0.1667, 0.072], ["Si", 0.1667, 0.5, 0.1154], ["Si", 0.3333, 0.8333, 0.1154], ["Si", 0.1667, 1.0, 0.1154], ["Si", 0.3333, 0.3333, 0.1154], ["Si", 0.5, 0.6667, 0.1154], ["Si", 0.5, 0.1667, 0.1154], ["Si", 0.6667, 0.5, 0.1154], ["Si", 0.8333, 0.8333, 0.1154], ["Si", 0.6667, 1.0, 0.1154], ["Si", 0.8333, 0.3333, 0.1154], ["Si", 0.0, 0.6667, 0.1154], ["Si", 0.0, 0.1667, 0.1154], ["C", 0.1667, 0.6667, 0.1299], ["C", 0.3333, 0.0, 0.1299], ["C", 0.1667, 0.1667, 0.1299], ["C", 0.3333, 0.5, 0.1299], ["C", 0.5, 0.8333, 0.1299], ["C", 0.5, 0.3333, 0.1299], ["C", 0.6667, 0.6667, 0.1299], ["C", 0.8333, 0.0, 0.1299], ["C", 0.6667, 0.1667, 0.1299], ["C", 0.8333, 0.5, 0.1299], ["C", 0.0, 0.8333, 0.1299], ["C", 0.0, 0.3333, 0.1299], ["Si", 0.1667, 0.6667, 0.1731], ["Si", 0.3333, 0.0, 0.1731], ["Si", 0.1667, 0.1667, 0.1731], ["Si", 0.3333, 0.5, 0.1731], ["Si", 0.5, 0.8333, 0.1731], ["Si", 0.5, 0.3333, 0.1731], ["Si", 0.6667, 0.6667, 0.1731], ["Si", 0.8333, 0.0, 0.1731], ["Si", 0.6667, 0.1667, 0.1731], ["Si", 0.8333, 0.5, 0.1731], ["Si", 0.0, 0.8333, 0.1731], ["Si", 0.0, 0.3333, 0.1731], ["C", 1.0, 0.5, 0.1874], ["C", 0.1667, 0.8333, 0.1874], ["C", 0.0, 0.0, 0.1874], ["C", 0.1667, 0.3333, 0.1874], ["C", 0.3333, 0.6667, 0.1874], ["C", 0.3333, 0.1667, 0.1874], ["C", 0.5, 0.5, 0.1874], ["C", 0.6667, 0.8333, 0.1874], ["C", 0.5, 1.0, 0.1874], ["C", 0.6667, 0.3333, 0.1874], ["C", 0.8333, 0.6667, 0.1874], ["C", 0.8333, 0.1667, 0.1874], ["Si", 1.0, 0.5, 0.2308], ["Si", 0.1667, 0.8333, 0.2308], ["Si", 0.0, 0.0, 0.2308], ["Si", 0.1667, 0.3333, 0.2308], ["Si", 0.3333, 0.6667, 0.2308], ["Si", 0.3333, 0.1667, 0.2308], ["Si", 0.5, 0.5, 0.2308], ["Si", 0.6667, 0.8333, 0.2308], ["Si", 0.5, 1.0, 0.2308], ["Si", 0.6667, 0.3333, 0.2308], ["Si", 0.8333, 0.6667, 0.2308], ["Si", 0.8333, 0.1667, 0.2308], ["C", 0.1667, 0.6667, 0.2453], ["C", 0.3333, 0.0, 0.2453], ["C", 0.1667, 0.1667, 0.2453], ["C", 0.3333, 0.5, 0.2453], ["C", 0.5, 0.8333, 0.2453], ["C", 0.5, 0.3333, 0.2453], ["C", 0.6667, 0.6667, 0.2453], ["C", 0.8333, 0.0, 0.2453], ["C", 0.6667, 0.1667, 0.2453], ["C", 0.8333, 0.5, 0.2453], ["C", 0.0, 0.8333, 0.2453], ["C", 0.0, 0.3333, 0.2453], ["H", 0.1667, 0.6667, 0.2698], ["H", 0.3333, 0.0, 0.2698], ["H", 0.1667, 0.1667, 0.2698], ["H", 0.3333, 0.5, 0.2698], ["H", 0.5, 0.8333, 0.2698], ["H", 0.5, 0.3333, 0.2698], ["H", 0.6667, 0.6667, 0.2698], ["H", 0.8333, 0.0, 0.2698], ["H", 0.6667, 0.1667, 0.2698], ["H", 0.8333, 0.5, 0.2698], ["H", 0.0, 0.8333, 0.2698], ["H", 0.0, 0.3333, 0.2698], ["O", 0.3146, 0.9905, 0.9008], ["O", 0.4865, 0.4867, 0.9628], ["O", 0.8101, 0.4986, 0.906], ["O", 0.8555, 0.8162, 0.7123], ["Zr", 0.6532, 0.6218, 0.6986], ["O", 0.9605, 0.494, 0.8299], ["O", 0.1552, 0.6725, 0.9036], ["Hf", 0.4955, 0.8348, 0.696], ["O", 0.1662, 0.1703, 0.9141], ["O", 0.9237, 0.3286, 0.7786], ["Zr", 0.3596, 0.3554, 0.9304], ["O", 0.565, 0.7257, 0.7241], ["O", 0.3123, 0.654, 0.8495], ["O", 0.1703, 0.3544, 0.6665], ["O", 0.0565, 0.6257, 0.7204], ["O", 0.3204, 0.6719, 0.7792], ["O", 0.7748, 0.1559, 0.8335], ["Hf", 0.9953, 0.747, 0.6955], ["O", 0.4753, 0.8363, 0.8964], ["O", 0.6495, 0.6661, 0.9003], ["O", 0.4823, 0.4964, 0.8517], ["Zr", 0.6778, 0.5091, 0.8767], ["O", 0.9877, 0.3371, 0.9138], ["O", 0.7964, 0.64, 0.8439], ["O", 0.9891, 0.4891, 0.9615], ["O", 0.406, 0.1923, 0.7389], ["O", 0.6812, 0.3224, 0.6658], ["O", 0.9905, 0.8609, 0.9098], ["O", 0.5024, 0.9941, 0.9629], ["O", 0.3227, 0.5015, 0.9081], ["Hf", 0.5172, 0.0761, 0.7616], ["O", 0.4879, 0.3276, 0.9003], ["O", 0.3077, 0.6632, 0.7199], ["O", 0.407, 0.9947, 0.8452], ["O", 0.4866, 0.4638, 0.7252], ["Hf", 0.3955, 0.5665, 0.7502], ["O", 0.0656, 0.6409, 0.7781], ["O", 0.4249, 0.9315, 0.7264], ["O", 0.1484, 0.8223, 0.6647], ["Zr", 0.141, 0.4838, 0.6946], ["Zr", 0.5006, 0.6793, 0.8709], ["O", 0.6487, 0.3261, 0.852], ["Zr", 0.0675, 0.2275, 0.7719], ["O", 0.2168, 0.1776, 0.7905], ["O", 0.5993, 0.9747, 0.7826], ["O", 0.7599, 0.5341, 0.7255], ["O", 0.3145, 0.6577, 0.9628], ["O", 0.5625, 0.2394, 0.7917], ["Hf", 0.1714, 0.5786, 0.8143], ["O", 0.1608, 0.3331, 0.9611], ["O", 0.7811, 0.4937, 0.7844], ["O", 0.06, 0.1236, 0.7254], ["Hf", 0.1721, 0.984, 0.932], ["O", 0.3114, 0.9452, 0.7789], ["O", 0.6354, 0.8141, 0.8408], ["O", 0.6706, 0.8288, 0.6675], ["O", 0.4736, 0.4711, 0.7832], ["Hf", 0.8069, 0.349, 0.9313], ["O", 0.8238, 0.1658, 0.9612], ["Zr", 0.2369, 0.0023, 0.8157], ["O", 0.8489, 0.1555, 0.6651], ["O", 0.5165, 0.5151, 0.665], ["Hf", 0.9892, 0.1648, 0.9312], ["O", 0.1834, 0.3932, 0.81], ["O", 0.9936, 0.0016, 0.9618], ["O", 0.6637, 0.8405, 0.9611], ["Hf", 0.9429, 0.6784, 0.8143], ["Hf", 0.5811, 0.3911, 0.755], ["O", 0.672, 0.333, 0.9634], ["Zr", 0.8079, 0.7975, 0.931], ["O", 0.9296, 0.3435, 0.7128], ["Hf", 0.2412, 0.1133, 0.7109], ["Hf", 0.7334, 0.9809, 0.8126], ["Zr", 0.1732, 0.5381, 0.9306], ["Hf", 0.8772, 0.0038, 0.6987], ["O", 0.903, 0.0491, 0.7853], ["O", 0.827, 0.6586, 0.6646], ["O", 0.0039, 0.9952, 0.6657], ["Zr", 0.613, 0.9743, 0.9294], ["O", 0.3401, 0.677, 0.6652], ["O", 0.6783, 0.2621, 0.7372], ["O", 0.8251, 0.6782, 0.9632], ["O", 0.1958, 0.4066, 0.7398], ["O", 0.532, 0.0089, 0.6668], ["Hf", 0.2342, 0.7731, 0.7479], ["Zr", 0.9008, 0.4604, 0.7487], ["O", 0.1521, 0.769, 0.8349], ["O", 0.6445, 0.1613, 0.9073], ["Hf", 0.4828, 0.1595, 0.8761], ["O", 0.0164, 0.5145, 0.6642], ["O", 0.3218, 0.1584, 0.6688], ["Zr", 0.3492, 0.3541, 0.8201], ["O", 0.8101, 0.9936, 0.9139], ["O", 0.3298, 0.1848, 0.8451], ["O", 0.1638, 0.8473, 0.9631], ["Hf", 0.7686, 0.322, 0.8165], ["O", 0.1552, 0.9066, 0.723], ["Hf", 0.7281, 0.2077, 0.6943], ["O", 0.3196, 0.1672, 0.9613], ["O", 0.703, 0.0184, 0.7134], ["O", 0.0271, 0.8882, 0.8083], ["Hf", 0.2855, 0.8115, 0.8735]]}, "definitions": "The barrier for holes is the channel's valence edge less the insulator's, and that for electrons is the insulator's conduction edge less the channel's. By our own rule, the glass's valence edge passes over one filled level for every 20 anions, which in oxides usually puts it 0.2 to 0.7 eV under the highest, and with nitrogen can put it further. Its conduction edge passes over up to as many empty levels that are spread over fewer than ten atoms.", "run_times": ["r²SCAN and HSE06 on the channel's crystal (8 atoms): 8 s on 16 vCPUs (Intel Xeon).", "melt, quench and vibrations of the glass with PET-MAD, 6 runs (99 atoms): 1,323 to 3,395 s each on 4 vCPUs (AMD EPYC, Intel Xeon).", "r²SCAN relaxation of the glass in the DFT code, 6 runs (99 atoms): 97 to 280 s each on 16 vCPUs (AMD EPYC, Intel Xeon).", "levels of the glass in the DFT code, once with HSE06 and twice with dielectric-dependent PBE0, 6 runs (99 atoms): 339 to 911 s each on 16 vCPUs (AMD EPYC, Intel Xeon).", "melt and quench of the insulator on the channel with PET-MAD, 10 runs (270 atoms): 706 to 2,338 s each on 16 vCPUs (AMD EPYC, Intel Xeon).", "r²SCAN relaxation of the stack in the DFT code, 10 runs (366 atoms): 215 to 580 s each on 16 vCPUs (AMD EPYC, Intel Xeon)."]}